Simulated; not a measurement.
{"formula": "Ba2MgWO6", "space_group": "Fm-3m", "property": "the electronic and static permittivities, Born charges and optical vibrations at Γ", "method": {"name": "the dielectric response, starting from the crystal as relaxed in RPBE", "program": "our DFT code", "run_in": "RPBE", "as_run": ["Our DFT code calculated the response to a field and the vibrations at Γ by perturbation theory in RPBE, for the relaxed crystal."], "by_quantity": ["birefringence: RPBE, of the electrons alone, at long wavelengths; in size", "refractive index: RPBE, of the electrons alone, at long wavelengths"], "in_general": "Perturbation theory gives the electronic permittivity and, except in most magnets, the Born charges. Where it can't take the ground state's functional, another stands in. Harmonic vibrations give the ions' part. Against measurements, r²SCAN's electronic permittivity was typically 5% off (HSE06's 2%), at worst 31% high or 66% low, and the top frequency 3%. Across 120 crystals, r²SCAN's static permittivity was typically 4% off below 20, and 21% above. Our DFT code gives the electrons' response and force constants. A repeat uses VASP. Our own scripts take slopes where runs give only forces or Berry phases, impose symmetry and sum rules, find the modes, and apply Gonze and Lee's formulas."}, "notes": ["Our DFT code calculated the response to a field and the vibrations at Γ by perturbation theory in RPBE, for the relaxed crystal."], "structure": {"cell": {"a": 8.26}, "sites": [["Ba", "8c", 0.25, 0.25, 0.25], ["Mg", "4a", 0, 0, 0], ["W", "4b", 0.5, 0.5, 0.5], ["O", "24e", 0.2632, 0, 0]], "relaxed_in": "RPBE", "starting_structure": "a measured one from the Crystallography Open Database"}, "values": {"electronic_permittivity": 4.44, "static_permittivity": 28.6, "refractive_index": 2.108, "birefringence": 0, "lowest_optical_vibration_at_Γ_in_cm⁻¹": 105, "highest_vibration_at_Γ_without_the_longitudinal_shift_in_cm⁻¹": 760, "highest_vibration_at_Γ_with_the_longitudinal_shift_in_cm⁻¹": 760}, "notes_on_the_results": {"notes": ["Electronic permittivity ε∞, with the ions held: 4.44. Well below the gap and above the vibrations, the mean gives a refractive index of 2.108.", "Born charges in e, as means over directions: Ba +2.82, Mg +2.96, W +6.42, O −2.50 (principal values −3.74, −1.88 and −1.88).", "Static permittivity, with the ions free and the cell held: 28.6. Of the 24.2 that the ions add to the mean, 11.5 comes from the vibration at 111 cm⁻¹ (kinetic energy 52% Ba, 27% W and 21% O) and 10.3 from that at 246 cm⁻¹ (67% Mg and 28% O). The polar vibrations' mean frequency, weighted by what each adds and taken over inverse squares, is 147 cm⁻¹.", "Optical vibrations at Γ, without the longitudinal shift, in cm⁻¹: 105 (×3), 111* (×3), 113 (×3), 246* (×3), 249 (×3), 306* (×3), 416 (×3), 507 (×2), 549* (×3), 760. Those marked * are infrared-active. The lowest one's kinetic energy is 100% Ba, and the highest one's 100% O. With the field that a long polar wave brings, the polar vibrations reach 655 cm⁻¹ at most, so the highest frequency is still the 760 of one that isn't polar."]}, "run_times": {"this_calculation": ["Our DFT code, RPBE DFPT Γ-point phonons, permittivity and Born charges with their ground state (10 atoms, 5×5×5 k-mesh): 58 s on 4 vCPUs (AMD EPYC)."]}}